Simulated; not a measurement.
{"series": "A molecule breaks one of a surface atom's bonds (the etchant: HF; the proton's relay: none; the surface: Ge(100)-(2×1), with one H on each dimer atom; the site: 1; the bond: to *Ge (a back bond); the atom's bonds to the solid: 3)", "what_changes": "the atom's end groups", "about": "These values are gathered from the members' own records, and the series may have further members that aren't given here. A pair of members is compared in the methods that have both. The methods disagree on it if two put it in opposite orders, each by more than any stated margin, and it's otherwise too close to tell if one is within that margin. Signs are counted likewise. A percentage is null where the mean size is within the margin. Agreement between methods doesn't show that they're right.", "quantities": [{"quantity": "the barrier from the lowest earlier minimum on the surface to the saddle, in eV", "methods_and_checks": ["Plane-wave PAW DFT on slabs in VASP 6.6.1, with no zero-point terms. A learned potential proposed the structures, r²SCAN+rVV10 converged them, and any other method is a single point on those. Where 17 saddles from the same search were set against experiments, mostly for small molecules on silicon and metals, r²SCAN+rVV10's energy from the gas was off by 0.38 eV on average (70% of their mean size), and too low in 16. Against seven measured activation energies of eliminations from silanes, halodisilanes and germanes in the gas, r²SCAN+rVV10 with zero-point terms was off by 0.18 eV on average (8%), and missed our mark on the changes between like reactions (0.28 eV off, or about 100% of their mean size). On those molecules ωB97M-V (7%) and CCSD(T) (5%) met our marks. The highest step of one atom's removal didn't predict the measured activation energies of eight whole etches of Si and SiO₂, and missed our mark. Three of those, all by halogens or their atoms, had a stage for which no path to a stable product was found, and the other five were off by 0.8 eV on average (about 80%). These checks, and any counts of repeated searches, are from calculations in our DFT code, another code. The quickest 26 of 28 steps that were searched afresh in both codes had the same sort of outcome, though in one a search found only a part of the path. Their r²SCAN+rVV10 barriers and other energies differed by a mean 0.018 eV (under 2%), and by at most 0.05 eV but for two reaction energies (0.13 and 0.28 eV), whose searches probably found different products. The other 2 weren't compared. RPBE has no dispersion term, so can put a state that dispersion binds, as it does a large adsorbed molecule, far too high. The methods' agreement is therefore also counted without it. A value “on a cluster” is a hybrid's on the slab, corrected to the named method on a cluster that is cut from it, and so isn't independent of that hybrid's."], "members": [{"member": "(OH)", "r²SCAN+rVV10": 1.82, "HSE06-D3(BJ)": 1.98, "rev-vdW-DF2": 1.73, "RPBE": 1.78, "ωB97M-V on a cluster": 2.0}, {"member": "F", "r²SCAN+rVV10": 1.7, "HSE06-D3(BJ)": 1.87, "rev-vdW-DF2": 1.63, "RPBE": 1.71, "ωB97M-V on a cluster": 1.93}, {"member": "H", "r²SCAN+rVV10": 1.7, "HSE06-D3(BJ)": 1.85, "rev-vdW-DF2": 1.58, "RPBE": 1.67, "ωB97M-V on a cluster": 1.9}], "agreement": {"margin": 0.03, "all methods but RPBE and ωB97M-V on a cluster": {"on_each_member's_sign": {"agree": 3, "disagree": 0}, "on_each_pair's_order": {"agree": 2, "disagree": 0, "too_close_to_tell": 1}}, "all methods": {"on_each_member's_sign": {"agree": 3, "disagree": 0}, "on_each_pair's_order": {"agree": 2, "disagree": 0, "too_close_to_tell": 1}}, "HSE06-D3(BJ) against r²SCAN+rVV10": {"on_each_member's_sign": {"agree": 3, "disagree": 0}, "on_each_pair's_order": {"agree": 2, "disagree": 0, "too_close_to_tell": 1}, "mean_difference": 0.16, "mean_absolute_difference_as_percent_of_the_mean_size": 9.2, "mean_absolute_difference_in_changes_between_members_as_percent_of_their_mean_size": 16.7}, "rev-vdW-DF2 against r²SCAN+rVV10": {"on_each_member's_sign": {"agree": 3, "disagree": 0}, "on_each_pair's_order": {"agree": 2, "disagree": 0, "too_close_to_tell": 1}, "mean_difference": -0.0933, "mean_absolute_difference_as_percent_of_the_mean_size": 5.4, "mean_absolute_difference_in_changes_between_members_as_percent_of_their_mean_size": 41.7}, "RPBE against r²SCAN+rVV10": {"on_each_member's_sign": {"agree": 3, "disagree": 0}, "on_each_pair's_order": {"agree": 2, "disagree": 0, "too_close_to_tell": 1}, "mean_difference": -0.02, "mean_absolute_difference_as_percent_of_the_mean_size": 1.5, "mean_absolute_difference_in_changes_between_members_as_percent_of_their_mean_size": 41.7}, "ωB97M-V on a cluster against r²SCAN+rVV10": {"on_each_member's_sign": {"agree": 3, "disagree": 0}, "on_each_pair's_order": {"agree": 2, "disagree": 0, "too_close_to_tell": 1}, "mean_difference": 0.203, "mean_absolute_difference_as_percent_of_the_mean_size": 11.7, "mean_absolute_difference_in_changes_between_members_as_percent_of_their_mean_size": 41.7}}}, {"quantity": "the largest rise on the whole way from the reactants to the products, any desorption included, in eV", "methods_and_checks": ["Plane-wave PAW DFT on slabs in VASP 6.6.1, with no zero-point terms. A learned potential proposed the structures, r²SCAN+rVV10 converged them, and any other method is a single point on those. Where 17 saddles from the same search were set against experiments, mostly for small molecules on silicon and metals, r²SCAN+rVV10's energy from the gas was off by 0.38 eV on average (70% of their mean size), and too low in 16. Against seven measured activation energies of eliminations from silanes, halodisilanes and germanes in the gas, r²SCAN+rVV10 with zero-point terms was off by 0.18 eV on average (8%), and missed our mark on the changes between like reactions (0.28 eV off, or about 100% of their mean size). On those molecules ωB97M-V (7%) and CCSD(T) (5%) met our marks. The highest step of one atom's removal didn't predict the measured activation energies of eight whole etches of Si and SiO₂, and missed our mark. Three of those, all by halogens or their atoms, had a stage for which no path to a stable product was found, and the other five were off by 0.8 eV on average (about 80%). These checks, and any counts of repeated searches, are from calculations in our DFT code, another code. The quickest 26 of 28 steps that were searched afresh in both codes had the same sort of outcome, though in one a search found only a part of the path. Their r²SCAN+rVV10 barriers and other energies differed by a mean 0.018 eV (under 2%), and by at most 0.05 eV but for two reaction energies (0.13 and 0.28 eV), whose searches probably found different products. The other 2 weren't compared. RPBE has no dispersion term, so can put a state that dispersion binds, as it does a large adsorbed molecule, far too high. The methods' agreement is therefore also counted without it. A value “on a cluster” is a hybrid's on the slab, corrected to the named method on a cluster that is cut from it, and so isn't independent of that hybrid's."], "members": [{"member": "(OH)", "r²SCAN+rVV10": 1.82, "HSE06-D3(BJ)": 1.98, "rev-vdW-DF2": 1.73, "RPBE": 1.78, "ωB97M-V on a cluster": 2.0}, {"member": "F", "r²SCAN+rVV10": 1.7, "HSE06-D3(BJ)": 1.87, "rev-vdW-DF2": 1.63, "RPBE": 1.71, "ωB97M-V on a cluster": 1.93}, {"member": "H", "r²SCAN+rVV10": 1.7, "HSE06-D3(BJ)": 1.85, "rev-vdW-DF2": 1.58, "RPBE": 1.67, "ωB97M-V on a cluster": 1.9}], "agreement": {"margin": 0.03, "all methods but RPBE and ωB97M-V on a cluster": {"on_each_member's_sign": {"agree": 3, "disagree": 0}, "on_each_pair's_order": {"agree": 2, "disagree": 0, "too_close_to_tell": 1}}, "all methods": {"on_each_member's_sign": {"agree": 3, "disagree": 0}, "on_each_pair's_order": {"agree": 2, "disagree": 0, "too_close_to_tell": 1}}, "HSE06-D3(BJ) against r²SCAN+rVV10": {"on_each_member's_sign": {"agree": 3, "disagree": 0}, "on_each_pair's_order": {"agree": 2, "disagree": 0, "too_close_to_tell": 1}, "mean_difference": 0.16, "mean_absolute_difference_as_percent_of_the_mean_size": 9.2, "mean_absolute_difference_in_changes_between_members_as_percent_of_their_mean_size": 16.7}, "rev-vdW-DF2 against r²SCAN+rVV10": {"on_each_member's_sign": {"agree": 3, "disagree": 0}, "on_each_pair's_order": {"agree": 2, "disagree": 0, "too_close_to_tell": 1}, "mean_difference": -0.0933, "mean_absolute_difference_as_percent_of_the_mean_size": 5.4, "mean_absolute_difference_in_changes_between_members_as_percent_of_their_mean_size": 41.7}, "RPBE against r²SCAN+rVV10": {"on_each_member's_sign": {"agree": 3, "disagree": 0}, "on_each_pair's_order": {"agree": 2, "disagree": 0, "too_close_to_tell": 1}, "mean_difference": -0.02, "mean_absolute_difference_as_percent_of_the_mean_size": 1.5, "mean_absolute_difference_in_changes_between_members_as_percent_of_their_mean_size": 41.7}, "ωB97M-V on a cluster against r²SCAN+rVV10": {"on_each_member's_sign": {"agree": 3, "disagree": 0}, "on_each_pair's_order": {"agree": 2, "disagree": 0, "too_close_to_tell": 1}, "mean_difference": 0.203, "mean_absolute_difference_as_percent_of_the_mean_size": 11.7, "mean_absolute_difference_in_changes_between_members_as_percent_of_their_mean_size": 41.7}}}, {"quantity": "the saddle's energy from the gas, in eV", "methods_and_checks": ["Plane-wave PAW DFT on slabs in VASP 6.6.1, with no zero-point terms. A learned potential proposed the structures, r²SCAN+rVV10 converged them, and any other method is a single point on those. Where 17 saddles from the same search were set against experiments, mostly for small molecules on silicon and metals, r²SCAN+rVV10's energy from the gas was off by 0.38 eV on average (70% of their mean size), and too low in 16. Against seven measured activation energies of eliminations from silanes, halodisilanes and germanes in the gas, r²SCAN+rVV10 with zero-point terms was off by 0.18 eV on average (8%), and missed our mark on the changes between like reactions (0.28 eV off, or about 100% of their mean size). On those molecules ωB97M-V (7%) and CCSD(T) (5%) met our marks. The highest step of one atom's removal didn't predict the measured activation energies of eight whole etches of Si and SiO₂, and missed our mark. Three of those, all by halogens or their atoms, had a stage for which no path to a stable product was found, and the other five were off by 0.8 eV on average (about 80%). These checks, and any counts of repeated searches, are from calculations in our DFT code, another code. The quickest 26 of 28 steps that were searched afresh in both codes had the same sort of outcome, though in one a search found only a part of the path. Their r²SCAN+rVV10 barriers and other energies differed by a mean 0.018 eV (under 2%), and by at most 0.05 eV but for two reaction energies (0.13 and 0.28 eV), whose searches probably found different products. The other 2 weren't compared. RPBE has no dispersion term, so can put a state that dispersion binds, as it does a large adsorbed molecule, far too high. The methods' agreement is therefore also counted without it. A value “on a cluster” is a hybrid's on the slab, corrected to the named method on a cluster that is cut from it, and so isn't independent of that hybrid's."], "members": [{"member": "(OH)", "r²SCAN+rVV10": 1.14, "HSE06-D3(BJ)": 1.38, "rev-vdW-DF2": 1.09, "RPBE": 1.47, "ωB97M-V on a cluster": 1.41}, {"member": "F", "r²SCAN+rVV10": 1.14, "HSE06-D3(BJ)": 1.38, "rev-vdW-DF2": 1.12, "RPBE": 1.51, "ωB97M-V on a cluster": 1.42}, {"member": "H", "r²SCAN+rVV10": 1.46, "HSE06-D3(BJ)": 1.65, "rev-vdW-DF2": 1.37, "RPBE": 1.68, "ωB97M-V on a cluster": 1.7}], "agreement": {"margin": 0.03, "all methods but RPBE and ωB97M-V on a cluster": {"on_each_member's_sign": {"agree": 3, "disagree": 0}, "on_each_pair's_order": {"agree": 2, "disagree": 0, "too_close_to_tell": 1}}, "all methods": {"on_each_member's_sign": {"agree": 3, "disagree": 0}, "on_each_pair's_order": {"agree": 2, "disagree": 0, "too_close_to_tell": 1}}, "HSE06-D3(BJ) against r²SCAN+rVV10": {"on_each_member's_sign": {"agree": 3, "disagree": 0}, "on_each_pair's_order": {"agree": 2, "disagree": 0, "too_close_to_tell": 1}, "mean_difference": 0.223, "mean_absolute_difference_as_percent_of_the_mean_size": 17.9, "mean_absolute_difference_in_changes_between_members_as_percent_of_their_mean_size": 15.6}, "rev-vdW-DF2 against r²SCAN+rVV10": {"on_each_member's_sign": {"agree": 3, "disagree": 0}, "on_each_pair's_order": {"agree": 2, "disagree": 0, "too_close_to_tell": 1}, "mean_difference": -0.0533, "mean_absolute_difference_as_percent_of_the_mean_size": 4.3, "mean_absolute_difference_in_changes_between_members_as_percent_of_their_mean_size": 21.9}, "RPBE against r²SCAN+rVV10": {"on_each_member's_sign": {"agree": 3, "disagree": 0}, "on_each_pair's_order": {"agree": 2, "disagree": 0, "too_close_to_tell": 1}, "mean_difference": 0.307, "mean_absolute_difference_as_percent_of_the_mean_size": 24.6, "mean_absolute_difference_in_changes_between_members_as_percent_of_their_mean_size": 46.9}, "ωB97M-V on a cluster against r²SCAN+rVV10": {"on_each_member's_sign": {"agree": 3, "disagree": 0}, "on_each_pair's_order": {"agree": 2, "disagree": 0, "too_close_to_tell": 1}, "mean_difference": 0.263, "mean_absolute_difference_as_percent_of_the_mean_size": 21.1, "mean_absolute_difference_in_changes_between_members_as_percent_of_their_mean_size": 12.5}}}, {"quantity": "the adsorption energy, in eV", "methods_and_checks": ["Plane-wave PAW DFT on slabs in VASP 6.6.1, with no zero-point terms. A learned potential proposed the structures, r²SCAN+rVV10 converged them, and any other method is a single point on those. Where 17 saddles from the same search were set against experiments, mostly for small molecules on silicon and metals, r²SCAN+rVV10's energy from the gas was off by 0.38 eV on average (70% of their mean size), and too low in 16. Against seven measured activation energies of eliminations from silanes, halodisilanes and germanes in the gas, r²SCAN+rVV10 with zero-point terms was off by 0.18 eV on average (8%), and missed our mark on the changes between like reactions (0.28 eV off, or about 100% of their mean size). On those molecules ωB97M-V (7%) and CCSD(T) (5%) met our marks. The highest step of one atom's removal didn't predict the measured activation energies of eight whole etches of Si and SiO₂, and missed our mark. Three of those, all by halogens or their atoms, had a stage for which no path to a stable product was found, and the other five were off by 0.8 eV on average (about 80%). These checks, and any counts of repeated searches, are from calculations in our DFT code, another code. The quickest 26 of 28 steps that were searched afresh in both codes had the same sort of outcome, though in one a search found only a part of the path. Their r²SCAN+rVV10 barriers and other energies differed by a mean 0.018 eV (under 2%), and by at most 0.05 eV but for two reaction energies (0.13 and 0.28 eV), whose searches probably found different products. The other 2 weren't compared. RPBE has no dispersion term, so can put a state that dispersion binds, as it does a large adsorbed molecule, far too high. The methods' agreement is therefore also counted without it. A value “on a cluster” is a hybrid's on the slab, corrected to the named method on a cluster that is cut from it, and so isn't independent of that hybrid's."], "members": [{"member": "(OH)", "r²SCAN+rVV10": -0.68, "HSE06-D3(BJ)": -0.6, "rev-vdW-DF2": -0.63, "RPBE": -0.31, "ωB97M-V on a cluster": -0.6}, {"member": "F", "r²SCAN+rVV10": -0.56, "HSE06-D3(BJ)": -0.48, "rev-vdW-DF2": -0.51, "RPBE": -0.2, "ωB97M-V on a cluster": -0.51}, {"member": "H", "r²SCAN+rVV10": -0.24, "HSE06-D3(BJ)": -0.2, "rev-vdW-DF2": -0.21, "RPBE": 0.02, "ωB97M-V on a cluster": -0.2}], "agreement": {"margin": 0.03, "all methods but RPBE and ωB97M-V on a cluster": {"on_each_member's_sign": {"agree": 3, "disagree": 0}, "on_each_pair's_order": {"agree": 3, "disagree": 0}}, "all methods": {"on_each_member's_sign": {"agree": 2, "disagree": 0, "too_close_to_tell": 1}, "on_each_pair's_order": {"agree": 3, "disagree": 0}}, "HSE06-D3(BJ) against r²SCAN+rVV10": {"on_each_member's_sign": {"agree": 3, "disagree": 0}, "on_each_pair's_order": {"agree": 3, "disagree": 0}, "mean_difference": 0.0667, "mean_absolute_difference_as_percent_of_the_mean_size": 13.5, "mean_absolute_difference_in_changes_between_members_as_percent_of_their_mean_size": 9.1}, "rev-vdW-DF2 against r²SCAN+rVV10": {"on_each_member's_sign": {"agree": 3, "disagree": 0}, "on_each_pair's_order": {"agree": 3, "disagree": 0}, "mean_difference": 0.0433, "mean_absolute_difference_as_percent_of_the_mean_size": 8.8, "mean_absolute_difference_in_changes_between_members_as_percent_of_their_mean_size": 4.5}, "RPBE against r²SCAN+rVV10": {"on_each_member's_sign": {"agree": 2, "disagree": 0, "too_close_to_tell": 1}, "on_each_pair's_order": {"agree": 3, "disagree": 0}, "mean_difference": 0.33, "mean_absolute_difference_as_percent_of_the_mean_size": 66.9, "mean_absolute_difference_in_changes_between_members_as_percent_of_their_mean_size": 25.0}, "ωB97M-V on a cluster against r²SCAN+rVV10": {"on_each_member's_sign": {"agree": 3, "disagree": 0}, "on_each_pair's_order": {"agree": 3, "disagree": 0}, "mean_difference": 0.0567, "mean_absolute_difference_as_percent_of_the_mean_size": 11.5, "mean_absolute_difference_in_changes_between_members_as_percent_of_their_mean_size": 9.1}}}, {"quantity": "the reaction energy, in eV", "methods_and_checks": ["Plane-wave PAW DFT on slabs in VASP 6.6.1, with no zero-point terms. A learned potential proposed the structures, r²SCAN+rVV10 converged them, and any other method is a single point on those. Where 17 saddles from the same search were set against experiments, mostly for small molecules on silicon and metals, r²SCAN+rVV10's energy from the gas was off by 0.38 eV on average (70% of their mean size), and too low in 16. Against seven measured activation energies of eliminations from silanes, halodisilanes and germanes in the gas, r²SCAN+rVV10 with zero-point terms was off by 0.18 eV on average (8%), and missed our mark on the changes between like reactions (0.28 eV off, or about 100% of their mean size). On those molecules ωB97M-V (7%) and CCSD(T) (5%) met our marks. The highest step of one atom's removal didn't predict the measured activation energies of eight whole etches of Si and SiO₂, and missed our mark. Three of those, all by halogens or their atoms, had a stage for which no path to a stable product was found, and the other five were off by 0.8 eV on average (about 80%). These checks, and any counts of repeated searches, are from calculations in our DFT code, another code. The quickest 26 of 28 steps that were searched afresh in both codes had the same sort of outcome, though in one a search found only a part of the path. Their r²SCAN+rVV10 barriers and other energies differed by a mean 0.018 eV (under 2%), and by at most 0.05 eV but for two reaction energies (0.13 and 0.28 eV), whose searches probably found different products. The other 2 weren't compared. RPBE has no dispersion term, so can put a state that dispersion binds, as it does a large adsorbed molecule, far too high. The methods' agreement is therefore also counted without it. A value “on a cluster” is a hybrid's on the slab, corrected to the named method on a cluster that is cut from it, and so isn't independent of that hybrid's."], "members": [{"member": "(OH)", "note": "It's to the lowest product found. The path's own is +0.02 eV in r²SCAN+rVV10. ", "r²SCAN+rVV10": -0.07, "HSE06-D3(BJ)": 0.15, "rev-vdW-DF2": 0.02, "RPBE": 0.35}, {"member": "F", "r²SCAN+rVV10": -0.01, "HSE06-D3(BJ)": 0.21, "rev-vdW-DF2": 0.1, "RPBE": 0.43, "ωB97M-V on a cluster": 0.07}, {"member": "H", "note": "It's to the lowest product found. The path's own is +0.36 eV in r²SCAN+rVV10. ", "r²SCAN+rVV10": 0.17, "HSE06-D3(BJ)": 0.37, "rev-vdW-DF2": 0.23, "RPBE": 0.54}], "agreement": {"margin": 0.03, "all methods but RPBE and ωB97M-V on a cluster": {"on_each_member's_sign": {"agree": 1, "disagree": 1, "too_close_to_tell": 1}, "on_each_pair's_order": {"agree": 3, "disagree": 0}}, "all methods": {"on_each_member's_sign": {"agree": 1, "disagree": 1, "too_close_to_tell": 1}, "on_each_pair's_order": {"agree": 3, "disagree": 0}}, "HSE06-D3(BJ) against r²SCAN+rVV10": {"on_each_member's_sign": {"agree": 1, "disagree": 1, "too_close_to_tell": 1}, "on_each_pair's_order": {"agree": 3, "disagree": 0}, "mean_difference": 0.213, "mean_absolute_difference_as_percent_of_the_mean_size": 256.0, "mean_absolute_difference_in_changes_between_members_as_percent_of_their_mean_size": 8.3}, "rev-vdW-DF2 against r²SCAN+rVV10": {"on_each_member's_sign": {"agree": 1, "disagree": 0, "too_close_to_tell": 2}, "on_each_pair's_order": {"agree": 3, "disagree": 0}, "mean_difference": 0.0867, "mean_absolute_difference_as_percent_of_the_mean_size": 104.0, "mean_absolute_difference_in_changes_between_members_as_percent_of_their_mean_size": 20.8}, "RPBE against r²SCAN+rVV10": {"on_each_member's_sign": {"agree": 1, "disagree": 1, "too_close_to_tell": 1}, "on_each_pair's_order": {"agree": 3, "disagree": 0}, "mean_difference": 0.41, "mean_absolute_difference_as_percent_of_the_mean_size": 492.0, "mean_absolute_difference_in_changes_between_members_as_percent_of_their_mean_size": 29.2}}}]}